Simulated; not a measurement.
{"material": "amorphous Si₄₈Al₂₉La₂₃ oxide", "family": "optical oxide films and glasses", "design": {"base": "Si", "second": "Al", "second_percent": 29, "third": "La", "third_percent": 23, "fourth": null, "fourth_percent": 0}, "nominal_atomic_percent": {"Al": 10.58, "La": 8.39, "O": 63.5, "Si": 17.52}, "method": "One cell of this glass, which learned potentials quenched from the melt and DFT then relaxed. One cell's values scatter about the glass's. Springs kept the hot anions from pairing. So fast a quench leaves more disorder than a real glass has, and the composition may really crystallise or unmix. VASP then calculated the cells in r²SCAN+rVV10 at one k-point, without spin. A cell counts as relaxed if no force is over 0.15 eV/Å. A learned potential proposes how the ions follow a strain or a field, and directions in which it slides are pinned. That can leave one cell's modulus a fifth too high. The moduli are Voigt's averages, an upper bound. Neighbours are counted within 1.32 times the cation's usual distance to its three nearest anions, and their means are over the cations. The mean bond length averages each kind of bond's median. The formation energy is from the elements' crystals and molecules, whose runs had their own cutoff and k-meshes, with no correction. The electrons' responses are plain r²SCAN's. The spectrum is of independent electrons on a finer mesh, with the empty bands raised by HSE06's shift. Tauc's line is fitted where α is 30,000 to 200,000 per cm, and no gap is given where it ends well below the cells' lowest transitions. The index is at 633 nm, from ε∞ in a finite field, with that spectrum's dispersion.", "check_against_measurements": {"summary": "Against measurements on dense films and bulk glasses of oxides and oxynitrides, this method's mean error, and its root-mean-square error in a change, were: density 1% low and 5% (45 cases); Young's modulus 18% low and 21% (29 cases); index 1% high and 3% (34 cases); dielectric constant κ 3% low and 37% (76 cases); Tauc gap 13% low and 23% (31 cases, and 1 with no value). Over amorphous materials of all sorts, they were 1% high and 2% for 50 bond lengths, and 1% high and 13% for 53 coordination numbers. No formation energy or thermal conductivity was compared.", "properties": {"density": {"bar": "met", "least_change_taken_as_resolved": "12%"}, "Young's modulus": {"bar": "missed, with an error in a change of 21% (23% among films), against a bar of 11% and 64% for predicting no change", "least_change_taken_as_resolved": "26%"}, "refractive index": {"bar": "missed, with an error in a change of 4.1% among films, against a bar of 3.5% and 19% for predicting no change", "least_change_taken_as_resolved": "7%"}, "dielectric constant κ": {"bar": "missed, with an error in a change of 37% (45% among films), against a bar of 15% and 90% for predicting no change", "least_change_taken_as_resolved": "57%"}, "Tauc gap": {"bar": "missed, with an error in a change of 23%, against a bar of 9% and 39% for predicting no change", "least_change_taken_as_resolved": "26%"}, "mean bond length": {"bar": "missed, with an error in a change of 2.7% among films, against a bar of 2% and 22% for predicting no change", "least_change_taken_as_resolved": "4%"}, "mean coordination number": {"bar": "missed, with an error in a change of 13% (15% among films), against a bar of 10% and 69% for predicting no change", "least_change_taken_as_resolved": "17%"}}}, "atoms_in_the_cell": {"Al": 10, "La": 8, "O": 61, "Si": 17}, "density_g_per_cm3": 3.434, "youngs_modulus_gpa": 68.826, "mean_coordination": 4.771, "mean_bond_length_angstrom": 1.994, "formation_energy_ev_per_atom": -3.219, "static_dielectric_constant": 9.046, "refractive_index": 1.647, "tauc_gap_ev": 6.516, "bulk_modulus_gpa": 55.249, "shear_modulus_gpa": 26.628, "electronic_dielectric_constant": 2.673, "hse06_gap_between_levels_at_gamma_ev": 5.771, "failures": [], "structure_from_the_learned_potential": {"cubic_cell_side_angstrom": 11.092, "positions_angstrom": {"Al": [[8.49, 3.439, 0.485], [9.022, 9.385, 2.382], [7.611, 3.917, 9.109], [9.36, 10.795, 4.642], [9.723, 7.926, 5.283], [2.36, 6.525, 10.793], [5.298, 2.753, 10.962], [2.045, 0.411, 2.612], [2.151, 4.824, 2.094], [10.077, 2.913, 8.962]], "La": [[3.319, 9.484, 10.446], [6.396, 9.663, 6.756], [4.739, 5.794, 8.232], [1.304, 8.17, 2.565], [5.192, 10.376, 2.943], [2.796, 3.559, 5.683], [9.463, 3.477, 5.942], [10.466, 9.01, 10.486]], "O": [[8.192, 4.767, 1.523], [1.272, 10.473, 9.723], [3.637, 7.096, 9.777], [5.064, 2.995, 4.169], [10.385, 8.555, 1.601], [0.255, 3.723, 8.049], [7.879, 10.625, 5.5], [7.031, 10.439, 9.748], [10.923, 0.295, 0.435], [1.741, 2.009, 10.109], [9.335, 5.548, 6.956], [8.004, 7.55, 5.264], [9.811, 9.187, 4.096], [2.665, 10.115, 1.659], [8.651, 2.962, 7.953], [4.393, 10.369, 5.249], [10.087, 8.152, 6.963], [1.517, 10.503, 3.977], [2.786, 6.264, 1.367], [8.338, 9.874, 0.774], [2.984, 8.145, 4.568], [1.684, 4.877, 10.014], [11.067, 6.996, 4.613], [6.995, 3.075, 10.618], [2.508, 5.055, 7.58], [5.533, 7.906, 4.467], [7.686, 3.406, 3.808], [10.633, 0.399, 5.585], [5.03, 3.095, 1.539], [3.065, 3.976, 3.29], [0.435, 4.365, 5.119], [9.311, 3.959, 10.124], [10.513, 1.277, 9.205], [9.412, 5.134, 3.9], [6.312, 1.034, 8.011], [4.693, 10.23, 8.7], [9.398, 2.266, 1.333], [3.55, 1.31, 2.82], [7.422, 8.652, 2.903], [3.964, 3.627, 10.126], [0.32, 6.397, 8.43], [9.085, 7.236, 9.119], [6.546, 0.989, 3.423], [1.327, 7.929, 11.001], [0.684, 5.53, 2.691], [1.832, 1.564, 5.572], [4.05, 8.254, 6.662], [4.323, 2.391, 6.855], [5.041, 1.093, 10.464], [7.037, 5.569, 9.468], [7.152, 7.936, 10.638], [9.475, 0.101, 2.813], [5.541, 9.662, 0.721], [6.956, 5.985, 3.428], [6.562, 7.63, 8.047], [2.092, 3.498, 1.012], [1.87, 10.061, 6.38], [6.175, 3.726, 8.026], [4.322, 5.781, 5.679], [6.873, 2.3, 5.868], [0.662, 1.471, 2.479]], "Si": [[6.978, 9.487, 0.006], [3.199, 9.419, 5.747], [2.427, 3.409, 10.573], [0.63, 0.795, 10.125], [4.239, 7.288, 5.285], [1.141, 0.156, 5.41], [9.952, 6.77, 7.771], [1.153, 5.013, 8.396], [5.856, 2.38, 7.18], [11.009, 5.477, 4.096], [5.712, 0.231, 9.3], [4.138, 2.832, 2.822], [7.443, 7.104, 9.289], [7.063, 7.498, 3.981], [8.03, 4.836, 3.075], [6.532, 2.328, 4.271], [10.353, 1.094, 1.799]]}}, "structure_relaxed_by_dft": {"cubic_cell_side_angstrom": 11.108, "positions_angstrom": {"Al": [[8.51, 3.441, 0.49], [9.031, 9.399, 2.377], [7.635, 3.926, 9.133], [9.363, 10.801, 4.64], [9.748, 7.943, 5.283], [2.372, 6.519, 10.82], [5.309, 2.771, 10.984], [2.05, 0.397, 2.619], [2.144, 4.818, 2.1], [10.097, 2.913, 8.972]], "La": [[3.326, 9.472, 10.469], [6.395, 9.692, 6.771], [4.753, 5.793, 8.236], [1.3, 8.164, 2.566], [5.212, 10.405, 2.942], [2.78, 3.548, 5.7], [9.452, 3.498, 5.948], [10.5, 9.006, 10.506]], "O": [[8.205, 4.764, 1.529], [1.274, 10.478, 9.741], [3.649, 7.087, 9.799], [5.058, 2.993, 4.181], [10.398, 8.57, 1.602], [0.261, 3.729, 8.071], [7.876, 10.636, 5.492], [7.031, 10.459, 9.753], [10.946, 0.295, 0.436], [1.748, 2.008, 10.119], [9.344, 5.571, 6.971], [8.033, 7.557, 5.271], [9.812, 9.195, 4.086], [2.678, 10.114, 1.664], [8.667, 2.968, 7.965], [4.393, 10.385, 5.244], [10.133, 8.172, 6.957], [1.516, 10.492, 3.975], [2.781, 6.261, 1.379], [8.356, 9.901, 0.77], [2.999, 8.149, 4.567], [1.688, 4.885, 10.032], [11.091, 7.012, 4.61], [7.011, 3.089, 10.645], [2.513, 5.067, 7.589], [5.56, 7.932, 4.5], [7.682, 3.428, 3.831], [10.642, 0.381, 5.578], [5.022, 3.111, 1.544], [3.053, 3.974, 3.302], [0.417, 4.371, 5.135], [9.326, 3.956, 10.138], [10.532, 1.276, 9.219], [9.419, 5.151, 3.901], [6.309, 1.041, 8.024], [4.679, 10.257, 8.723], [9.421, 2.272, 1.344], [3.549, 1.31, 2.816], [7.433, 8.672, 2.905], [3.971, 3.634, 10.142], [0.323, 6.408, 8.446], [9.102, 7.276, 9.112], [6.568, 1.006, 3.418], [1.343, 7.929, 11.021], [0.68, 5.525, 2.699], [1.833, 1.549, 5.546], [4.055, 8.274, 6.669], [4.324, 2.432, 6.889], [5.059, 1.11, 10.491], [7.067, 5.582, 9.473], [7.184, 7.956, 10.649], [9.485, 0.099, 2.812], [5.558, 9.675, 0.715], [6.961, 6.007, 3.431], [6.572, 7.658, 8.061], [2.085, 3.499, 1.011], [1.866, 10.072, 6.386], [6.2, 3.734, 8.054], [4.346, 5.792, 5.703], [6.869, 2.308, 5.882], [0.663, 1.459, 2.495]], "Si": [[6.999, 9.507, 11.105], [3.197, 9.432, 5.747], [2.431, 3.41, 10.588], [0.635, 0.791, 10.135], [4.256, 7.3, 5.299], [1.135, 0.141, 5.405], [9.978, 6.794, 7.774], [1.158, 5.022, 8.414], [5.863, 2.395, 7.2], [11.016, 5.486, 4.102], [5.708, 0.24, 9.318], [4.134, 2.835, 2.83], [7.462, 7.122, 9.298], [7.079, 7.519, 3.991], [8.033, 4.849, 3.082], [6.533, 2.338, 4.283], [10.371, 1.089, 1.801]]}}, "run_times": ["melt and quench on the learned potential PET-MAD-S 1.6 (with VASP's single points, to correct its pressure), 6 runs (96 to 104 atoms): 6,882 to 8,998 s each on 4 vCPUs (AMD EPYC).", "r²SCAN+rVV10 relaxation in VASP, 6 runs (96 to 104 atoms): 600 to 1,935 s each on 16 vCPUs (AMD EPYC).", "r²SCAN response to a field in VASP, 4 runs (96 to 104 atoms): 1,984 to 3,227 s each on 16 vCPUs (AMD EPYC).", "r²SCAN response to a field in VASP (again, by damped steps, as the Born charges had missed their sum rule), 3 runs (96 to 104 atoms): 1,606 to 3,472 s each on 16 vCPUs (AMD EPYC).", "r²SCAN+rVV10 force constants in VASP, 4 runs (96 to 104 atoms): 633 to 1,105 s each on 16 vCPUs (AMD EPYC, Intel Xeon).", "r²SCAN+rVV10 elastic constants in VASP, 6 runs (96 to 104 atoms): 1,055 to 2,064 s each on 16 vCPUs (AMD EPYC).", "HSE06 levels in VASP, 4 runs (96 to 104 atoms): 189 to 266 s each on 16 vCPUs (AMD EPYC).", "r²SCAN optical spectrum in VASP, 4 runs (96 to 104 atoms): 716 to 1,242 s each on 16 vCPUs (AMD EPYC)."]}